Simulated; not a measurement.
{"formula": "CsCuUSe3", "space_group": "Cmcm", "property": "a calculation that gave no result", "of": {"calculation": "harmonic phonons", "settings": {"functional": "r2SCAN", "listed": true}}, "method": {"name": "harmonic phonons, for the crystal as relaxed in r²SCAN+rVV10", "program": "dft"}, "notes": ["The remaining notes are on the crystal's structure and ground state.", "A partly filled 5f shell has several states in r²SCAN, and a calculation can end in one that is up to 0.1 eV per atom above the lowest, with another gap and another ranking of the magnetic orders.", "The ground state's moments on uranium are the spins alone, without the orbital moments that spin–orbit coupling brings. The real moments on uranium, and their order, may be quite different, or they may vanish.", "r²SCAN puts the filled 5f levels of uranium too high and the empty ones too low, so the real gap may be much wider than r²SCAN's.", "With spin–orbit coupling a gap in r²SCAN+rVV10 is usually too narrow, so it needn't be nearer the real one than the gap without.", "r²SCAN+rVV10 can choose the wrong magnetic order, or give one to a crystal that really has none."], "caution": "The crystal's structure or ground state is in some doubt; see the notes after the results.", "structure": {"cell": {"a": 4.11, "b": 15.735, "c": 10.737}, "sites": [["Cs", "4c", 0, 0.259, 0.25], ["Cu", "4c", 0, 0.5358, 0.25], ["U", "4a", 0, 0, 0], ["Se", "4c", 0, 0.9456, 0.25], ["Se", "8f", 0, 0.3808, 0.5603]], "relaxed_in": "r²SCAN+rVV10", "starting_structure": "a measured one from the Crystallography Open Database"}, "ground_state": {"method": "r²SCAN+rVV10", "program": "dft", "energy_above_hull_meV_per_atom": 0, "magnetic_order": "ferromagnetic", "kind_of_order_is_decided_in_this_method": false}, "notes_on_the_results": {"notes": ["It was stopped before it finished.", "The remaining notes are on the crystal's structure and ground state.", "The magnetic order is undecided, since the lowest states are too close to rank with confidence."]}, "run_times": {"this_calculation": ["r²SCAN+rVV10 single point, 2 runs (spin-polarised): 11 min (12 atoms, 192 k-points) and 53 min (24 atoms, 96 k-points) on 16 vCPUs (AMD EPYC).", "r²SCAN+rVV10 single point, 10 runs (spin-polarised): from 8.8 min (12 atoms, 192 k-points) to 52 min (24 atoms, 96 k-points) on 32 vCPUs, summing to 3.6 h.", "r²SCAN+rVV10 single point, with its SCF unconverged, 69 runs (spin-polarised): from 13 min (12 atoms, 192 k-points) to 2.0 h (24 atoms, 96 k-points) on 16 vCPUs, summing to 65 h.", "PBEsol+U single point, 5 runs (12 atoms, spin-polarised): from 17 s (20 k-points, light settings) to 2.5 min (48 k-points) on 4 vCPUs (AMD EPYC), summing to 6.0 min.", "PBEsol+U single point (12 atoms, 48 k-points, spin-polarised): 1.7 min on 16 vCPUs (AMD EPYC).", "PBEsol+U search for the lowest filling of the orbitals, 2 runs (12 atoms, 10 k-points, spin-polarised, light settings): 16 s to 5.4 min each on 4 vCPUs (AMD EPYC).", "PBEsol+U relaxation (12 atoms, 48 k-points, spin-polarised, 7 steps): 2.4 min on 16 vCPUs (Intel Xeon).", "PBEsol+U single point with band energies (12 atoms, 120 k-points, bands at 50 k-points, spin-polarised): 28 s on 16 vCPUs (AMD EPYC).", "PBEsol+U single point with band energies (12 atoms, 120 k-points, bands at 15 k-points, spin-polarised): 73 s on 4 vCPUs (AMD EPYC).", "Together these used 1168 vCPU-hours."]}}